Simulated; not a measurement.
{"formula": "Ag3Ni2F7", "space_group": "I4/mmm", "property": "electronic permittivity and Born charges", "method": {"name": "HSE06 perturbation theory, with the ions held, on the structure from r²SCAN+U (U = 2.4 eV on Ni), in its magnetic order and averaged over that order's domains", "program": "dft", "known_error": "In our tests of HSE06 on 15 magnetic insulators, beside four in which it gave no value or didn't finish, the electronic permittivity was typically 6% from the measured one, and no crystal's mean error was much over 10%, except in two compounds of Eu, whose values were 20 and 51% too high."}, "notes": ["The indices and the reflectance, at normal incidence, hold well below the gap and above the vibrations, and the polarisability is by Clausius and Mossotti's relation. A single permittivity is a mean over directions, and the single index and the reflectance follow from the mean electronic permittivity. The principal indices are listed lowest first, and the birefringence is their spread.", "Tensors have x along a and y in the plane of a and b, and a Born tensor is that of the atom at its site's listed position, with a row for each direction of the field. An element's sites are numbered in the structure's order.", "The structure's stability wasn't tested in HSE06.", "The remaining notes are on the crystal's structure and ground state.", "In our tests on five chlorides and bromides, the gap in r²SCAN with a U was up to 1.5 eV too narrow. We have tested no fluoride, whose gap may be several eV too narrow.", "r²SCAN+U can choose the wrong magnetic order, or give one to a crystal that really has none."], "structure": {"cell": {"a": 3.945, "c": 19.953}, "sites": [["Ag", "2a", 0, 0, 0], ["Ag", "4e", 0, 0, 0.1868], ["Ni", "4e", 0, 0, 0.4003], ["F", "2b", 0, 0, 0.5], ["F", "4e", 0, 0, 0.3011], ["F", "8g", 0, 0.5, 0.0971]], "relaxed_in": "r²SCAN+U (U = 2.4 eV on Ni)", "starting_structure": "a calculated one from the Alexandria database"}, "values": {"electronic_permittivity": 2.79, "refractive_index": 1.67, "principal_refractive_indices": [1.668, 1.668, 1.68], "birefringence": 0.012, "reflectance_below_the_gap": 0.063, "electronic_polarisability_Å3_per_formula_unit": 13.9, "electronic_permittivity_tensor": [[2.78, 0, 0], [0, 2.78, 0], [0, 0, 2.82]], "born_charges_e": [{"site": "Ag1", "mean": 1.47, "tensor": [[1.48, 0, 0], [0, 1.48, 0], [0, 0, 1.46]]}, {"site": "Ag2", "mean": 1.4, "tensor": [[1.33, 0, 0], [0, 1.33, 0], [0, 0, 1.55]]}, {"site": "Ni", "mean": 2.2}, {"site": "F1", "mean": -1.23, "tensor": [[-1.0, 0, 0], [0, -1.0, 0], [0, 0, -1.7]]}, {"site": "F2", "mean": -1.26, "tensor": [[-1.05, 0, 0], [0, -1.05, 0], [0, 0, -1.67]]}, {"site": "F3", "mean": -1.23, "tensor": [[-1.65, 0, 0], [0, -1.06, 0], [0, 0, -0.98]]}]}, "ground_state": {"method": "r²SCAN+U", "program": "dft", "energy_above_hull_meV_per_atom": 32, "magnetic_order": "antiferromagnetic"}, "run_times": {"this_property": ["HSE06 single point (24 atoms, 24 k-points, spin-polarised): 58 s on 16 vCPUs (AMD EPYC).", "HSE06 DFPT permittivity and Born charges with their ground state (24 atoms, 24 k-points, further k-points of its own for the field's response, spin-polarised): 8.3 min on 32 vCPUs (AMD EPYC).", "Together these used 4.7 vCPU-hours."]}}